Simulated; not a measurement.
{"material": "amorphous SiO₂/largely crystalline HfO₂ with an oxide layer of 75% Ac and 25% Lu", "family": "dipole layers between amorphous silica and largely crystalline hafnia", "design": {"dopant": "Ac", "codopant": "Lu", "share": 25}, "added_cations_1e14_per_cm2": {"Ac": 5.44, "Lu": 1.81}, "method": "Learned potentials made this structure. NEP89 quenched the two films, and PET-MAD relaxed them, and then, with every mass set to 25 u, melted the middle of the stack at 5000 K, held it at 3200 K for 4.5 ps, cooled it to 1400 K in 9 ps and then to 100 K, and relaxed it. r²SCAN at 500 eV (PAW, Γ point, dipole correction) then relaxed it for up to 12 steps, towards 0.12 eV/Å. Atoms tagged 0 stayed where the potentials put them, and those tagged 2 moved as one body. The undoped stacks' and crystalline oxides' values were calculated beforehand in the DFT code, with the same PAW files. A threshold shift is the vacuum step of a blank, which is the same stack with a layer of HfO₂, less this stack's.", "check_against_measurements": "This method missed its check: for six elements, differences between mean shifts were 0.32 V off, where 0.25 was allowed and predicting no change gives 0.44. That supports a large change's direction, and not its size. The other quantities are unchecked. No measured shift was compared for Ac. No measured shift was compared for Lu.", "limits": "There is no silicon channel, gate metal or fixed charge, and the layer was put at the interface by hand. The potentials have no explicit long-range electrostatics. PET-MAD's energies favour large dipoles more than r²SCAN's do, so it probably exaggerates differences between layers. The slab's free faces can set its gap. The melt's height is fixed by an assumed volume for each oxide, which the added thickness mostly repeats.", "note": "This is one small glass. Its step scatters from glass to glass by 0.6 to 1.2 V, depending on the layer, so only the mean of many is a prediction. A state's shares are as the DFT code divides it among the atoms, and another division would give other shares.", "zero_of_the_shifts": "The blank only adds HfO₂ to HfO₂, which should shift nothing, yet its vacuum step lies 0.26 ± 0.05 V from that of the stack with no layer, for an unknown cause. So the zero of these shifts is unsure by about that much, and those from the blank were mostly more negative than the measured ones.", "threshold_shift_of_all_cells_V": {"mean": -0.499, "standard_error": 0.071, "cells": 128, "mean_from_the_stack_with_no_layer": -0.234}, "r2SCAN": {"vacuum_step_hafnia_less_silica_eV": -1.637, "slab_gap_eV": 4.306, "highest_filled_state_shares": {"Si": 0.01, "O": 0.91, "Hf": 0.0, "Ac": 0.07, "Lu": 0.0}, "lowest_empty_state_shares": {"Si": 0.0, "O": 0.41, "Hf": 0.58, "Ac": 0.01, "Lu": 0.0}, "threshold_shift_V": 0.037, "largest_force_left_eV_per_angstrom": 0.082, "dopants": {"Ac": {"effective_coordination_number": 5.3, "oxygen_bond_angstrom": 2.528, "share_of_its_oxygens_on_Si": 0.5, "share_of_its_oxygens_on_Hf": 0.42}, "Lu": {"effective_coordination_number": 5.25, "oxygen_bond_angstrom": 2.218, "share_of_its_oxygens_on_Si": 0.55, "share_of_its_oxygens_on_Hf": 0.36}}, "Si_O_Si_bridges": 42, "oxygens_on_one_Si": 12, "O_O_bonds": 0}, "structure_from_the_learned_potentials": {"cell_angstrom": [10.5, 10.5, 30.0], "elements": "Si Si Si Si O Si O O O O O O O O Si O Si O O O O Si Si O Si O Si Si O Si O Si O O Si O O Si Si O Si O O O Si O Si O O O O O O O O Si O O O Si O O O O O O Si O O O Si O O O O Hf Hf Hf O O Hf O Hf O Hf O O Hf O O Hf Hf O O Hf Hf O O Hf Hf O O O O Hf O O Hf O Hf O O Hf O O O O O O O Hf O O O O Hf Hf O O O O O Hf Hf O O O O O O O O Hf Hf O Ac O Ac O Ac Lu O O Ac O Ac O Ac O O O O O Lu", "tags": "10110101010010101001100110010000001010010001110011011111001011010101111012222222211112211112212111111122111221212121221211121121221112221212222211111111111111111111", "positions_angstrom": [[3.546, 8.929, 15.53], [0.029, 0.477, 6.386], [6.011, 2.346, 12.07], [1.89, 0.498, 10.022], [0.359, 4.674, 5.747], [0.964, 9.236, 14.019], [9.82, 3.483, 7.769], [6.996, 1.037, 11.642], [0.684, 6.24, 7.957], [7.097, 8.941, 11.575], [0.181, 1.954, 5.735], [3.672, 9.9, 8.038], [10.474, 7.24, 10.421], [10.15, 7.222, 5.758], [4.654, 3.919, 9.661], [7.643, 7.976, 5.836], [10.371, 5.984, 9.358], [6.54, 6.491, 7.634], [8.519, 3.264, 5.466], [5.785, 10.308, 9.673], [2.201, 6.4, 11.548], [5.299, 6.483, 8.646], [2.772, 0.63, 7.437], [6.762, 7.429, 13.825], [7.052, 10.243, 10.659], [7.267, 3.893, 7.688], [9.726, 9.904, 8.907], [6.784, 7.459, 12.092], [4.418, 3.445, 8.137], [9.18, 8.419, 6.263], [9.658, 9.838, 5.587], [4.358, 3.107, 6.567], [4.987, 6.878, 5.555], [2.139, 1.494, 8.665], [2.028, 4.817, 11.124], [1.559, 10.446, 6.595], [4.474, 8.79, 14.188], [0.732, 6.16, 6.327], [6.57, 6.749, 6.046], [4.95, 7.938, 9.373], [3.713, 6.039, 6.218], [9.44, 8.628, 7.882], [3.912, 6.239, 7.822], [7.126, 3.27, 12.768], [4.403, 9.473, 9.411], [5.143, 7.226, 12.096], [8.556, 4.02, 8.643], [9.779, 0.637, 7.831], [4.198, 7.952, 16.674], [0.113, 6.286, 13.023], [2.232, 6.563, 5.825], [1.476, 1.405, 11.284], [5.518, 5.299, 9.708], [1.058, 8.675, 12.479], [8.504, 3.208, 10.018], [0.776, 7.188, 11.864], [7.074, 5.351, 5.395], [8.817, 5.601, 8.966], [2.104, 3.949, 12.505], [9.993, 3.36, 6.158], [0.604, 4.764, 10.271], [3.495, 10.429, 16.172], [3.708, 4.437, 5.87], [0.642, 9.964, 9.697], [3.584, 1.677, 6.478], [3.176, 4.256, 10.185], [7.146, 3.866, 6.064], [5.349, 2.854, 10.659], [3.228, 10.072, 10.431], [8.528, 10.28, 9.951], [5.071, 7.347, 13.725], [5.812, 2.971, 5.834], [2.428, 2.883, 18.583], [0.685, 6.672, 24.552], [7.688, 6.672, 24.545], [4.188, 0.053, 23.074], [5.937, 2.718, 24.175], [7.687, 0.055, 23.076], [5.937, 4.188, 22.782], [9.44, 6.717, 22.589], [9.436, 2.717, 24.181], [7.84, 6.793, 16.887], [7.704, 9.814, 18.935], [1.011, 7.944, 20.212], [0.399, 9.612, 19.319], [5.938, 6.716, 22.589], [9.438, 4.189, 22.791], [4.147, 4.224, 18.966], [2.077, 0.263, 18.819], [4.205, 5.429, 20.915], [9.316, 8.244, 16.352], [7.688, 5.303, 23.072], [7.683, 3.865, 24.602], [0.68, 5.46, 20.927], [0.688, 5.305, 23.077], [8.863, 5.035, 17.002], [4.11, 0.365, 20.817], [10.469, 3.584, 17.256], [0.826, 4.216, 19.001], [2.45, 1.597, 20.422], [5.512, 2.858, 18.449], [4.802, 1.962, 13.097], [2.434, 1.469, 22.592], [2.436, 9.441, 22.791], [9.243, 1.748, 20.578], [4.11, 2.86, 20.565], [2.556, 2.762, 15.092], [0.685, 0.055, 23.077], [5.939, 1.465, 22.592], [5.831, 6.785, 20.423], [2.434, 6.72, 22.594], [0.517, 2.787, 20.341], [4.187, 5.304, 23.073], [5.546, 5.757, 18.73], [4.189, 6.67, 24.547], [9.123, 8.471, 19.636], [9.436, 9.44, 22.786], [4.188, 3.863, 24.6], [6.4, 8.348, 19.346], [5.938, 9.438, 22.785], [5.911, 1.823, 20.32], [7.689, 0.289, 20.907], [7.694, 5.985, 20.887], [0.687, 1.423, 24.552], [9.464, 0.597, 18.915], [9.525, 6.709, 20.476], [2.437, 2.717, 24.177], [7.664, 2.856, 20.338], [7.686, 9.114, 24.602], [0.684, 9.115, 24.603], [0.32, 9.047, 17.373], [4.23, 4.511, 16.82], [2.498, 6.66, 20.542], [2.436, 7.968, 24.179], [4.188, 9.112, 24.601], [0.687, 3.865, 24.605], [0.687, 0.298, 20.995], [7.687, 1.422, 24.551], [4.005, 7.906, 20.329], [4.186, 1.421, 24.546], [2.437, 4.19, 22.788], [9.437, 1.468, 22.595], [5.938, 7.966, 24.175], [9.436, 7.966, 24.175], [9.988, 8.922, 14.615], [5.314, 2.689, 16.064], [7.199, 4.311, 16.072], [8.434, 5.19, 13.571], [2.059, 8.427, 14.992], [1.35, 1.334, 16.568], [5.607, 6.208, 16.633], [8.011, 9.55, 16.984], [4.522, 6.119, 14.585], [9.524, 2.158, 11.734], [2.389, 5.515, 18.855], [1.709, 5.074, 14.665], [9.635, 5.508, 18.835], [4.242, 9.528, 18.645], [10.036, 6.024, 15.776], [7.767, 6.335, 11.641], [6.099, 0.505, 18.764], [10.049, 3.46, 13.569], [1.346, 0.322, 14.106], [2.656, 1.9, 13.103]]}, "structure_after_r2SCAN": {"cell_angstrom": [10.5, 10.5, 30.0], "elements": "Si Si Si Si O Si O O O O O O O O Si O Si O O O O Si Si O Si O Si Si O Si O Si O O Si O O Si Si O Si O O O Si O Si O O O O O O O O Si O O O Si O O O O O O Si O O O Si O O O O Hf Hf Hf O O Hf O Hf O Hf O O Hf O O Hf Hf O O Hf Hf O O Hf Hf O O O O Hf O O Hf O Hf O O Hf O O O O O O O Hf O O O O Hf Hf O O O O O Hf Hf O O O O O O O O Hf Hf O Ac O Ac O Ac Lu O O Ac O Ac O Ac O O O O O Lu", "tags": "10110101010010101001100110010000001010010001110011011111001011010101111012222222211112211112212111111122111221212121221211121121221112221212222211111111111111111111", "positions_angstrom": [[3.001, 9.063, 15.312], [0.029, 0.477, 6.386], [5.881, 2.34, 12.046], [1.874, 0.485, 9.999], [0.359, 4.674, 5.747], [0.447, 9.393, 13.816], [9.82, 3.483, 7.769], [6.935, 1.115, 11.575], [0.684, 6.24, 7.957], [6.894, 9.087, 11.62], [0.181, 1.954, 5.735], [3.672, 9.9, 8.038], [10.385, 7.3, 10.314], [10.15, 7.222, 5.758], [4.582, 3.959, 9.654], [7.643, 7.976, 5.836], [10.345, 6.004, 9.323], [6.54, 6.491, 7.634], [8.519, 3.264, 5.466], [5.783, 10.36, 9.585], [2.02, 6.446, 11.618], [5.299, 6.483, 8.646], [2.772, 0.63, 7.437], [6.272, 7.511, 13.719], [7.017, 10.31, 10.613], [7.267, 3.893, 7.688], [9.726, 9.904, 8.907], [6.398, 7.615, 12.0], [4.418, 3.445, 8.137], [9.18, 8.419, 6.263], [9.658, 9.838, 5.587], [4.358, 3.107, 6.567], [4.987, 6.878, 5.555], [2.139, 1.494, 8.665], [1.94, 4.875, 11.115], [1.559, 10.446, 6.595], [3.942, 8.942, 13.976], [0.732, 6.16, 6.327], [6.57, 6.749, 6.046], [4.986, 7.966, 9.331], [3.713, 6.039, 6.218], [9.44, 8.628, 7.882], [3.912, 6.239, 7.822], [6.955, 3.28, 12.764], [4.41, 9.492, 9.403], [4.75, 7.482, 11.893], [8.556, 4.02, 8.643], [9.779, 0.637, 7.831], [3.61, 8.055, 16.437], [-0.191, 6.371, 12.894], [2.232, 6.563, 5.825], [1.402, 1.406, 11.218], [5.502, 5.297, 9.703], [0.738, 8.781, 12.328], [8.488, 3.21, 10.02], [0.577, 7.251, 11.795], [7.074, 5.351, 5.395], [8.817, 5.601, 8.966], [1.937, 3.922, 12.428], [9.993, 3.36, 6.158], [0.551, 4.804, 10.236], [2.951, 10.565, 15.941], [3.708, 4.437, 5.87], [0.666, 9.928, 9.639], [3.584, 1.677, 6.478], [3.127, 4.403, 10.168], [7.146, 3.866, 6.064], [5.195, 2.855, 10.657], [3.232, 10.093, 10.427], [8.524, 10.261, 9.967], [4.566, 7.503, 13.516], [5.812, 2.971, 5.834], [1.688, 3.025, 18.337], [-0.112, 6.801, 24.26], [6.891, 6.801, 24.253], [3.391, 0.182, 22.783], [5.14, 2.847, 23.883], [6.89, 0.184, 22.784], [5.14, 4.317, 22.49], [8.642, 6.846, 22.298], [8.639, 2.846, 23.89], [7.154, 6.972, 16.725], [6.939, 9.935, 18.582], [0.233, 8.053, 19.872], [-0.386, 9.737, 19.009], [5.142, 6.845, 22.298], [8.641, 4.318, 22.499], [3.417, 4.367, 18.683], [1.288, 0.408, 18.527], [3.417, 5.545, 20.637], [8.603, 8.388, 15.976], [6.891, 5.432, 22.78], [6.886, 3.994, 24.31], [-0.085, 5.591, 20.658], [-0.109, 5.434, 22.786], [8.185, 5.248, 16.746], [3.325, 0.486, 20.55], [9.86, 3.832, 16.932], [0.092, 4.357, 18.743], [1.681, 1.735, 20.128], [4.864, 3.061, 18.283], [4.666, 1.933, 13.064], [1.637, 1.598, 22.301], [1.639, 9.57, 22.499], [8.475, 1.845, 20.284], [3.34, 2.972, 20.292], [2.264, 2.739, 14.964], [-0.112, 0.184, 22.786], [5.142, 1.594, 22.3], [5.058, 6.929, 20.138], [1.636, 6.848, 22.302], [-0.258, 2.899, 20.057], [3.39, 5.433, 22.782], [4.794, 5.911, 18.473], [3.392, 6.799, 24.256], [8.338, 8.629, 19.398], [8.639, 9.569, 22.494], [3.391, 3.992, 24.309], [5.634, 8.5, 19.086], [5.141, 9.566, 22.494], [5.161, 1.943, 20.037], [6.894, 0.413, 20.609], [6.916, 6.121, 20.621], [-0.11, 1.552, 24.261], [8.677, 0.724, 18.6], [8.743, 6.848, 20.186], [1.64, 2.846, 23.886], [6.912, 2.975, 20.118], [6.889, 9.243, 24.311], [-0.113, 9.244, 24.311], [-0.457, 9.12, 17.085], [3.564, 4.615, 16.577], [1.722, 6.797, 20.256], [1.639, 8.097, 23.887], [3.391, 9.241, 24.31], [-0.11, 3.994, 24.313], [-0.123, 0.402, 20.708], [6.89, 1.551, 24.26], [3.238, 8.027, 20.112], [3.389, 1.55, 24.255], [1.64, 4.319, 22.497], [8.64, 1.597, 22.304], [5.141, 8.095, 23.883], [8.639, 8.095, 23.884], [9.416, 9.138, 14.287], [4.758, 2.689, 15.896], [6.558, 4.48, 15.847], [8.084, 5.306, 13.358], [1.486, 8.61, 14.842], [0.698, 1.526, 16.281], [4.988, 6.277, 16.36], [7.288, 9.697, 16.638], [3.957, 6.268, 14.316], [9.455, 2.19, 11.842], [1.634, 5.663, 18.571], [1.221, 5.087, 14.578], [8.867, 5.59, 18.618], [3.472, 9.638, 18.4], [9.328, 6.299, 15.525], [7.348, 6.493, 11.483], [5.34, 0.654, 18.424], [9.871, 3.61, 13.693], [0.789, 0.494, 13.849], [2.503, 1.894, 13.025]]}, "run_times": ["melt and quench of 2 cells with the learned potential PET-MAD, 64 runs (164 atoms): 3,224 to 7,169 s each on 4 vCPUs (AMD EPYC, Intel Xeon).", "r²SCAN relaxation, 128 runs (164 atoms): 343 to 2,541 s each on 16 vCPUs (AMD EPYC, Intel Xeon).", "HSE06 single point, 4 runs (164 atoms): 760 to 2,092 s each on 16 vCPUs (AMD EPYC, Intel Xeon)."]}